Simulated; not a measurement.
{"material": "a (101) superlattice of rutile TiO₂ and GeO₂, with 1 and 3 planes of cations in turn, stress-free", "wanted": "its permittivity, soft modes and gap, as a capacitor's dielectric", "series": ["a (101) superlattice of rutile TiO₂ and another oxide, with 1 and 3 planes of cations in turn, stress-free: that oxide changes", "a (hkl) superlattice of rutile TiO₂ and GeO₂, with 1 and 3 planes of cations in turn, stress-free: the layers' plane changes", "a (101) superlattice of rutile TiO₂ and GeO₂, stress-free: the number of planes of each changes"], "method": "Plane-wave PAW DFT in VASP 6.6.1 (a patched build, r10), at 0 K and without spin, in a neutral periodic cell, Ti₄Ge₁₂O₃₂. It has a cutoff of 600 eV, mostly the GW potentials, a correction for Pulay stress, and 32 k-points, moved a quarter of a step off Γ. The learned potential PET-MAD searched for distortions from 34 shaken starts, and PBEsol relaxed its lowest minimum. Each functional relaxed the atoms and the lattice itself, and went on downhill wherever a vibration at Γ was unstable, alone or with a strain, whose stiffness was taken from the learned potential. So only distortions with this cell's period were tried. Force constants are by central differences: along all 141 directions in PBEsol, and along the soft and polar ones (10 in r²SCAN+rVV10 and 10 in the LDA) in the others, with PBEsol's between the rest. Optical permittivities and Born charges are by perturbation theory, which VASP doesn't have for meta-GGAs. So each permittivity that is labelled r²SCAN+rVV10 has that functional's structure and forces, but PBEsol's optical part and Born charges on that structure. For fields of 1 MV/cm, the atoms are relaxed at fixed strain under the field's forces on their zero-field Born charges, with the symmetry that the field leaves. Gaps are on a finer mesh through Γ. A hybrid's is for the r²SCAN+rVV10 structure, as PBEsol's gap there plus the hybrid's change from it on a coarse mesh. The dielectric-dependent hybrid is PBE0 with its share of exact exchange set to 1 over PBEsol's mean optical permittivity there. In r²SCAN+rVV10 the force on an atom of Ge has a numerical ripple as it crosses the real-space grid. That was measured by sliding the whole crystal rigidly, at one k-point, and taken off the force constants, though some of it remains in the structure and in the values in a field. ", "definitions": "Permittivities are relative and at fixed strain, for one domain with classical ions at 0 K, and have no part from moving walls, hopping defects or carriers. a, b and c are the conventional axes of the ideal rutile structure, as this cell deforms them. Where it shears them, values along a, b and c are along the three perpendicular directions that lie nearest to them. A mean is a third of the trace. A numerical range is for every force constant being 0.1 eV/Å² stiffer or softer, and a permittivity is given as over a value where a direction that carries a dipole is too flat to resolve. The permittivity between two fields is the change in electric displacement over the change in field, each applied to the relaxed cell. An axis's soft mode is the lowest transverse vibration that gives at least a tenth of the ions' permittivity along it, or else the one that gives most. Where several give about a tenth, a slight change in the forces can change which that is. A negative frequency is an imaginary one. A polar distortion is one that allows a polarisation which the ions on their ideal sites wouldn't, and may be only a dopant's off-centring. Shifts are from the nearest ideal sites, less the anions' mean shift. Their polarisation has no part from the electrons, and includes that of the atoms that move around a dopant or vacancy, which isn't ferroelectricity. Space groups hold within 0.012 Å, and coordinations are Hoppe's effective ones. A cell's framework is the bonds of the cations on Ti's sites, up to 1.3 times each one's mean length. The cell counts as its phase while it keeps most of the ideal framework's bonds, gains few others, and keeps roughly its shape, so it may be tilted, distorted, or rebuilt around a dopant.", "known_errors": ["Against measurements, where the first method is judged by marks that were set beforehand. In these checks alone, a cell with any polar distortion counts as having a 1/ε of 0, since none of the measured crystals is ferroelectric.", "1/ε of rutile, anatase, SnO₂ and GeO₂ at room temperature, in r²SCAN+rVV10, PBEsol and the LDA: 7 values are off by a mean 27%, 31% and 21%, or with signs −23%, −31% and −19% (mark 20%). That misses.", "1/ε of rutile, titanates and BaZrO₃ under 50 K, in r²SCAN+rVV10, PBEsol and the LDA: 6 values are off by a mean 32%, 49% and 31%, or with signs −27%, −49% and −2.7% (mark 20%). That misses.", "1/ε between undoped oxides or their axes, in r²SCAN+rVV10, PBEsol and the LDA: 20 changes are off by 23%, 24% and 26% of their mean size (mark 50%); the sign is right in 20, 20 and 20 of 20 (mark 80%). That passes. Scored again afterwards, with each polar cell's own permittivity: 20 changes are off by 24%, 26% and 26% of their mean size; the sign is right in 20, 19 and 20 of 20.", "SrTiO₃'s permittivity between ±1 MV/cm at room temperature, from a fit that is probably extrapolated, and which of two directions in rutile a field lowers more, in r²SCAN+rVV10, PBEsol and the LDA: 1 value is off by 39%, 54% and 17%, or with signs 39%, 54% and 17% (mark 30%); the sign is right in 1, 1 and 1 of 1 (mark 100%). That misses.", "Undoped oxides' soft modes at room temperature, in r²SCAN+rVV10, PBEsol and the LDA: 11 values are off by a mean 17%, 27% and 15%, or with signs −14%, −27% and −9% (mark 15%). That misses.", "Undoped oxides' lattice constants at room temperature, in r²SCAN+rVV10, PBEsol and the LDA: 12 values are off by a mean 0.2%, 0.3% and 1.2%, or with signs −0.2%, −0.3% and −1.2% (mark 0.5%). That passes.", "Undoped oxides' optical permittivity, which for the first method is PBEsol's on its structure, in r²SCAN+rVV10, PBEsol and the LDA: 7 values are off by a mean 15%, 16% and 15%, or with signs 15%, 16% and 15% (mark 10%). That misses.", "Undoped oxides' gaps, mostly optical ones, in HSE06, the dielectric-dependent hybrid, r²SCAN+rVV10, PBEsol and the LDA: 18 values are off by a mean 8%, 6%, 29%, 42% and 40%, or with signs −2.6%, 3.0%, −29%, −42% and −40% (mark 10%); 11 changes are off by 38%, 20%, 38%, 48% and 43% of their mean size (mark 50%); the sign is right in 10, 11, 10, 9 and 10 of 11 (mark 80%). That passes.", "No superlattice has a check against measurements.", "Undoped rutile TiO₂ is much too soft here. Its permittivity in r²SCAN+rVV10 is about 270 along a and 440 along c, against a measured 90 and 167 at room temperature, and 115 and 251 at 4 K (Samara and Peercy). So it probably turns polar too readily with strain or dopants. In PBEsol even the stress-free crystal distorts, by its vibration at (½, ½, ¼), which the real one doesn't.", "A ferroelectric cell's permittivity is that of one frozen domain. So a dopant or strain that makes it more polar can lower it here, and yet raise it at room temperature, by bringing the Curie point nearer. No such permittivity has a check against measurements.", "A finer k-mesh moved a soft mode's force constant by up to 0.1 eV/Å² in rutile, anatase and SrTiO₃, which is about 3% of a permittivity of 100, and 30% of one of 1,000. Equivalent axes can differ by as much. Four cases were repeated whole on finer meshes, which moved their gaps by under 1%.", "In the first 63 repeats in Quantum ESPRESSO, with other potentials, PBEsol's 1/ε differed by a median 3%. Soft crystals differed more: KTaO₃'s permittivity was about 330 here and 2,500 there, and BaO's 109 and 75.", "The learned potential slightly favours polar forms. Of the first 135 cells that were searched again from another seed, two ended lower, by 1 and 4 meV per formula unit. "], "static_permittivity_normal_to_the_layers": {"r²SCAN+rVV10": 17.8, "PBEsol": 23.2, "LDA": 18.8}, "static_permittivity_along_a_b_c": {"r²SCAN+rVV10": [65.9, 71.9, 27.4], "PBEsol": [228, 233, 63.2], "LDA": [92.4, 108, 33.0]}, "mean_static_permittivity": {"r²SCAN+rVV10": 55.1, "PBEsol": 175, "LDA": 77.7}, "principal_static_permittivities": {"r²SCAN+rVV10": [16.6, 71.9, 76.7], "PBEsol": [18.0, 233, 273], "LDA": [16.8, 108, 109]}, "optical_permittivity_along_a_b_c": {"PBEsol on the r²SCAN+rVV10 structure": [5.1, 5.12, 5.51], "PBEsol": [5.12, 5.14, 5.56], "LDA": [5.04, 5.06, 5.45]}, "normal to the layers": {"static_permittivity's_numerical_range": {"r²SCAN+rVV10": [17.6, 18.0], "PBEsol": [21.7, 26.5], "LDA": [18.5, 19.2]}, "permittivity_between_fields_of_±1_MV_per_cm": {"r²SCAN+rVV10": 17.8, "PBEsol": 22.3, "LDA": 18.7}, "polarisation_gained_in_each_field_uC_per_cm2": {"r²SCAN+rVV10": [1.49, 1.49], "PBEsol": [1.89, 1.89], "LDA": [1.57, 1.57]}, "energy_stored_in_each_field_J_per_cm3": {"r²SCAN+rVV10": [0.75, 0.75], "PBEsol": [0.93, 0.93], "LDA": [0.78, 0.78]}}, "soft_mode_along_a_b_c_per_cm": {"r²SCAN+rVV10": [78, 79, 78], "PBEsol": [39, 41, 39], "LDA": [63, 60, 63]}, "its_share_of_the_ions'_permittivity": {"r²SCAN+rVV10": [0.7, 0.76, 0.44], "PBEsol": [0.91, 0.92, 0.77], "LDA": [0.78, 0.84, 0.54]}, "the_cell's_lowest_and_highest_optical_vibration_per_cm": {"PBEsol": [39, 804]}, "gap_eV": {"r²SCAN+rVV10": 2.21, "PBEsol": 1.7, "LDA": 1.75, "HSE06": 3.51, "dielectric-dependent hybrid": 3.65}, "dielectric-dependent_hybrid's_share_of_exact_exchange": 0.191, "space_group": {"r²SCAN+rVV10": "P2_1/c", "PBEsol": "P2_1/c", "LDA": "P2_1/c"}, "a_b_c_A": {"r²SCAN+rVV10": [4.438, 4.441, 2.909], "PBEsol": [4.457, 4.458, 2.915], "LDA": [4.413, 4.415, 2.898]}, "angles_deg": {"r²SCAN+rVV10": [90.0, 89.8, 90.0], "PBEsol": [90.0, 89.8, 90.0], "LDA": [90.0, 89.8, 90.0]}, "volume_per_formula_unit_A3": {"r²SCAN+rVV10": 28.67, "PBEsol": 28.96, "LDA": 28.23}, "mean_polar_shift_of_Ti_along_a_b_c_A": {"r²SCAN+rVV10": [0.0, 0.0, 0.0], "PBEsol": [0.0, 0.0, 0.0], "LDA": [0.0, 0.0, 0.0]}, "what_explains_them_in_r²SCAN+rVV10": {"by_element": {"Ti": {"mean_bond_A": 1.946, "shortest_bond_A": 1.932, "coordination": 6.0, "largest_shift_A": 0.0, "mean_PBEsol_born_charge_along_a_b_c_e": [6.03, 6.26, 5.73]}, "Ge": {"mean_bond_A": 1.892, "shortest_bond_A": 1.874, "coordination": 6.0, "largest_shift_A": 0.05, "mean_PBEsol_born_charge_along_a_b_c_e": [4.22, 4.17, 4.89]}, "O": {"largest_shift_A": 0.08, "mean_PBEsol_born_charge_along_a_b_c_e": [-2.34, -2.34, -2.55]}}, "framework's_bonds": {"ideal": 96, "lost": 0, "new": 0}, "valence_edge": {"over_the_mean_potential_at_the_oxygen_cores_eV": 123.1, "elements'_shares": {"O": 0.99}}, "conduction_edge": {"over_the_mean_potential_at_the_oxygen_cores_eV": 125.31, "elements'_shares": {"Ti": 0.8, "Ge": 0.12, "O": 0.08}}}, "changes": {"from": "rutile TiO₂, stress-free", "1000 over the mean static permittivity": {"r²SCAN+rVV10": 15.1, "PBEsol": 3.6, "LDA": 8.8, "methods_agree_on_the_sign": "yes"}, "the gap, in eV": {"r²SCAN+rVV10": 0.0, "PBEsol": -0.17, "LDA": -0.09, "HSE06": 0.11, "dielectric-dependent hybrid": 0.65, "methods_agree_on_the_sign": "no"}}, "r²SCAN+rVV10_structure": {"cell_A": [[0.0, 4.441, 0.0], [8.887, 0.0, 5.834], [8.866, 0.0, -5.802]], "fractional_positions": {"Ti": "0.5000 0.0000 0.2500; 0.0000 0.0000 0.0000; 0.5000 0.0000 0.7500; 0.0000 0.0000 0.5000", "Ge": "0.5024 0.2546 0.9988; 0.5024 0.2546 0.4988; 0.9976 0.2546 0.2488; 0.5000 0.5000 0.2500; 0.0000 0.5000 0.0000; 0.4976 0.7454 0.0012; 0.9976 0.2546 0.7488; 0.5000 0.5000 0.7500; 0.0000 0.5000 0.5000; 0.4976 0.7454 0.5012; 0.0024 0.7454 0.2512; 0.0024 0.7454 0.7512", "O": "0.1870 0.0824 0.3209; 0.3130 0.0824 0.0709; 0.7008 0.1790 0.1705; 0.1954 0.3286 0.0757; 0.1870 0.0824 0.8209; 0.3130 0.0824 0.5709; 0.7008 0.1790 0.6705; 0.7992 0.1790 0.4205; 0.1954 0.3286 0.5757; 0.3046 0.3286 0.3257; 0.6938 0.4257 0.4224; 0.8062 0.4257 0.1724; 0.1938 0.5743 0.3276; 0.3062 0.5743 0.0776; 0.6954 0.6714 0.1743; 0.2008 0.8210 0.0795; 0.7992 0.1790 0.9205; 0.3046 0.3286 0.8257; 0.6938 0.4257 0.9224; 0.8062 0.4257 0.6724; 0.1938 0.5743 0.8276; 0.3062 0.5743 0.5776; 0.6954 0.6714 0.6743; 0.8046 0.6714 0.4243; 0.2008 0.8210 0.5795; 0.2992 0.8210 0.3295; 0.6870 0.9176 0.4291; 0.8130 0.9176 0.1791; 0.8046 0.6714 0.9243; 0.2992 0.8210 0.8295; 0.6870 0.9176 0.9291; 0.8130 0.9176 0.6791"}}, "run_times": ["a search with the learned potential PET-MAD, 3 runs (24 to 48 atoms): 45 to 138 s each on 16 vCPUs (AMD EPYC).", "PBEsol relaxation in VASP, 4 runs (48 atoms): 554 to 1,841 s each on 32 vCPUs (AMD EPYC, Intel Xeon).", "PBEsol forces on displaced atoms in VASP, 22 runs (48 atoms): 791 to 1,810 s each on 32 vCPUs (AMD EPYC, Intel Xeon).", "r²SCAN+rVV10 relaxation in VASP, 3 runs (48 atoms): 5,270 to 7,035 s each on 32 vCPUs (AMD EPYC).", "perturbation theory in VASP, with no result as it passed its time limit, 2 runs: 32,404 s each on 32 vCPUs (AMD EPYC, Intel Xeon).", "PBEsol permittivity and Born charges by perturbation theory in VASP, 2 runs (48 atoms): 19,399 to 20,653 s each on 32 vCPUs (AMD EPYC).", "r²SCAN+rVV10 forces on displaced atoms in VASP, 6 runs (48 atoms): 1,881 to 5,088 s each on 32 vCPUs (AMD EPYC, Intel Xeon).", "r²SCAN+rVV10 forces on a crystal that slides across the grid in VASP, 7 runs (24 to 48 atoms): 154 to 1,955 s each on 16 vCPUs (AMD EPYC, Intel Xeon).", "r²SCAN+rVV10 relaxation under constant forces in VASP (48 atoms): 6,228 s on 32 vCPUs (AMD EPYC).", "r²SCAN+rVV10 levels on a fine mesh in VASP (48 atoms): 448 s on 32 vCPUs (AMD EPYC).", "PBEsol relaxation under constant forces in VASP, 2 runs (48 atoms): 915 to 1,726 s each on 32 vCPUs (AMD EPYC).", "PBEsol levels on a fine mesh in VASP, 2 runs (48 atoms): 232 to 348 s each on 32 vCPUs (AMD EPYC, Intel Xeon).", "LDA relaxation in VASP, 3 runs (48 atoms): 1,260 to 1,955 s each on 32 vCPUs (AMD EPYC, Intel Xeon).", "LDA forces on displaced atoms in VASP, 5 runs (48 atoms): 808 to 1,189 s each on 32 vCPUs (AMD EPYC, Intel Xeon).", "LDA permittivity and Born charges by perturbation theory in VASP (48 atoms): 21,467 s on 32 vCPUs (AMD EPYC).", "LDA relaxation under constant forces in VASP (48 atoms): 2,249 s on 32 vCPUs (AMD EPYC).", "LDA levels on a fine mesh in VASP (48 atoms): 305 s on 32 vCPUs (AMD EPYC).", "HSE06 single point in VASP, 3 runs (24 to 48 atoms): 557 to 2,292 s each on 32 vCPUs (AMD EPYC, Intel Xeon).", "dielectric-dependent hybrid single point in VASP (48 atoms): 1,857 s on 32 vCPUs (AMD EPYC).", "PBEsol relaxation in VASP, 6 runs (24 atoms): 185 to 577 s each on 16 vCPUs (AMD EPYC, Intel Xeon).", "PBEsol forces on displaced atoms in VASP, 9 runs (24 atoms): 512 to 931 s each on 16 vCPUs (AMD EPYC, Intel Xeon).", "r²SCAN+rVV10 relaxation in VASP, 4 runs (24 atoms): 936 to 1,492 s each on 16 vCPUs (AMD EPYC, Intel Xeon).", "PBEsol permittivity and Born charges by perturbation theory in VASP, 2 runs (24 atoms): 937 to 1,226 s each on 16 vCPUs (AMD EPYC).", "r²SCAN+rVV10 forces on displaced atoms in VASP, 4 runs (24 atoms): 676 to 924 s each on 16 vCPUs (AMD EPYC, Intel Xeon).", "LDA relaxation in VASP, 2 runs (24 atoms): 311 to 877 s each on 16 vCPUs (AMD EPYC).", "LDA forces on displaced atoms in VASP, 2 runs (24 atoms): 286 to 407 s each on 16 vCPUs (AMD EPYC, Intel Xeon).", "PBEsol levels on a fine mesh in VASP, 2 runs (24 atoms): 126 to 295 s each on 16 vCPUs (AMD EPYC, Intel Xeon)."]}